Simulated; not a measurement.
{"formula": "Rb2VCl6", "space_group": "Immm", "property": "magnetic ordering temperature, exchange couplings and magnons", "method": {"name": "r²SCAN+U+rVV10 (U = 1 eV on V) fit to collinear orders' energies, with a classical Monte Carlo", "program": "The DFT code and UppASD 6.0.2", "known_error": "On oxides and fluorides with a U it was mostly too low, and came within a quarter of the measured ordering temperature for 7 of 9 in our first test but only 1 of 11 in a second, where it gave 0.1 to 2 times the measured one, and it was far too high for a ferromagnetic iodide."}, "notes": ["These values belong to the calculated collinear order, which may well not be the real one, and another order would have others.", "The couplings are from the energies of collinear orders, with the relaxed crystal held. 12 runs were made, in cells of up to 36 atoms. The k-meshes have 24 to 50 points.", "The Curie–Weiss temperature is much rougher than an ordering temperature, and can have the wrong sign where couplings compete.", "A coupling's neighbours are the number of such pairs that an atom of its first site has, on average.", "With the same couplings, quantum spins S would have mean-field and Curie–Weiss temperatures (S + 1)/S times as large as these classical ones.", "With a U the couplings and magnons may still be too strong. Classical spins order too low, which can hide that in the temperature.", "The remaining notes are on the crystal's structure and ground state.", "In our tests on five chlorides and bromides, the gap in r²SCAN with a U was up to 1.5 eV too narrow.", "r²SCAN+U+rVV10 can choose the wrong magnetic order, or give one to a crystal that really has none.", "A U can give moments to a compound with one d electron that really has none, as it does the metal SrVO₃, and VO₂, whose ions really pair.", "With a U, an order of the d orbitals can distort a crystal far more than it really does."], "caution": "The crystal's structure or ground state is in some doubt; see the notes after the results.", "values": {"curie_temperature_K": 1.9, "mean_field_temperature_K": 2.6, "curie_weiss_temperature_K": 2.6, "model_keeps_the_order": true, "magnon_bandwidth_meV": 3.3, "spin_wave_stiffness_meV_Å2": 8.6, "exchange_stiffness_pJ_per_m": 0.02, "mean_spins_with_what_they_induce_μB": {"V": 1.0}, "chief_couplings": [{"pair": "V–V", "distance_Å": 6.85, "neighbours": 2, "J_meV": -0.06}, {"pair": "V–V", "distance_Å": 6.89, "neighbours": 2, "J_meV": -0.01}, {"pair": "V–V", "distance_Å": 6.96, "neighbours": 8, "J_meV": 0.1}]}, "structure": {"cell": {"a": 6.854, "b": 6.891, "c": 9.958}, "sites": [["Rb", "4i", 0, 0, 0.2502], ["V", "2b", 0, 0.5, 0.5], ["Cl", "4j", 0.5, 0, 0.2346], ["Cl", "8n", 0.2629, 0.238, 0]], "relaxed_in": "r²SCAN+U+rVV10 (U = 1 eV on V)", "starting_structure": "a calculated one from the Materials Project"}, "ground_state": {"method": "r²SCAN+U+rVV10", "program": "dft", "energy_above_hull_meV_per_atom": 0, "magnetic_order": "ferromagnetic", "kind_of_order_is_decided_in_this_method": false}, "notes_on_the_results": {"notes": ["They are fitted to E = −Σ J e·e over pairs of unit vectors, so a positive J favours parallel spins. There are 3 couplings, out to 7.0 Å, which take in those of longer bonds. The fit misses the energies by 0.00 meV per spin, where those energies span 0.82 meV per spin.", "All of one atom's couplings add up to: V +0.67 meV.", "In the model this order is stable against every small turn, so no spiral, canting or other order lies lower.", "The magnons are from linear spin-wave theory without anisotropy. Their stiffness is the geometric mean of three principal values that run from 3.7 to 20 meV Å².", "The remaining notes are on the crystal's structure and ground state.", "The crystal's structure is within 0.1 Å of space group I4/mmm.", "The crystal's relaxation began in space group Fm-3m with 9 atoms in the primitive cell, and didn't keep that symmetry.", "The magnetic order is undecided, since the lowest states are too close to rank with confidence.", "The gap depends on the order: in r²SCAN+U+rVV10 and on the same k-points, another state, with opposed spins and no net moment, has a gap that is 0.26 eV wider."]}, "run_times": {"this_property": ["r²SCAN+U+rVV10 single point, 12 runs (spin-polarised): from 7 s (18 atoms, 50 k-points) to 47 s (36 atoms, 24 k-points) on 16 vCPUs, summing to 3.7 min.", "UppASD, classical Heisenberg Monte Carlo temperature scan with the model's ground state and spin waves (1 spin and 6 couplings per cell, supercells of some thousands of spins): 16 s on 16 vCPUs (AMD EPYC).", "Together these used 63 vCPU-minutes."]}}